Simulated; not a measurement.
{"formula": "CaZn11Si", "space_group": "C2/m", "property": "relaxed structure and formation energy", "method": {"name": "r²SCAN", "program": "dft", "known_error": "On alloys and other crystals with few anions or none in our tests, it missed measured formation enthalpies by 0.05 eV per atom and volumes by 1.5% on average. Its competing phases and elements may have used any of our builds. Put on one zero, their energies agreed within 0.13 meV per atom in nine of ten, but about one magnetic run in fifty ended in another state."}, "notes": ["A learned potential took the relaxation's first steps, and DFT finished it. No distortion of lower symmetry was looked for, except any that an order of spins or orbitals brings, so the crystal may be unstable against one.", "The hull is built from a list of measured and predicted phases of these elements, in the same method. Most of those were relaxed by a learned potential and then loosely by DFT, which in a few left the potential's cell as it was.", "The states at the Fermi level are averaged over about 0.1 eV.", "A label such as Zn1 counts that element's sites, in the structure's order.", "The formation energy is relative to fcc Ca, hcp Zn and diamond Si.", "Our list of phases has no other structure of this formula, so none was compared."], "structure": {"cell": {"a": 5.195, "b": 12.423, "c": 6.713, "beta": 112.51}, "sites": [["Ca", "2a", 0, 0, 0], ["Zn", "2c", 0, 0, 0.5], ["Zn", "4e", 0.25, 0.25, 0], ["Zn", "8j", 0.1113, 0.3895, 0.2203], ["Zn", "8j", 0.1669, 0.1783, 0.3549], ["Si", "2d", 0, 0.5, 0.5]], "relaxed_in": "r²SCAN", "before_relaxation": {"source": "a calculated one from the Alexandria database", "space_group": "C2/m", "cell": {"a": 5.255, "b": 12.588, "c": 6.856, "beta": 112.37}, "sites": [["Ca", "2a", 0, 0, 0], ["Zn", "2c", 0, 0, 0.5], ["Zn", "4e", 0.25, 0.25, 0], ["Zn", "8j", 0.1116, 0.3908, 0.2176], ["Zn", "8j", 0.1736, 0.1788, 0.3536], ["Si", "2d", 0, 0.5, 0.5]]}}, "values": {"formation_energy_eV_per_atom": -0.094, "energy_above_hull_meV_per_atom": 102, "cohesive_energy_eV_per_atom": 1.86, "band_gap_eV": 0.0, "states_at_fermi_level_per_eV_per_atom": 0.21, "unenhanced_sommerfeld_coefficient_mJ_per_K2_per_mol_of_atoms": 0.5, "density_g_per_cm3": 6.53, "volume_Å3_per_atom": 15.39, "magnetic_order": "none", "dimensions_of_bonding": 3, "is_polar": false, "nearest_neighbours_Å": {"Zn–Zn": 2.53, "Zn–Si": 2.56, "Ca–Zn": 3.12}, "neighbours": {"Ca": "18 Zn at 3.12 to 3.37 Å and 2 Si at 3.37 Å", "Zn1": "8 Zn (4 at 2.57 and 4 at 2.69 Å), 2 Si at 2.60 Å and 2 Ca at 3.36 Å [icosahedron]", "Zn2": "10 Zn at 2.55 to 2.73 Å and 2 Ca at 3.37 Å [icosahedron]", "Zn3": "9 Zn at 2.55 to 2.91 Å, 1 Si at 2.56 Å and 2 Ca at 3.23 and 3.25 Å [distorted icosahedron]", "Zn4": "11 Zn at 2.53 to 3.15 Å, 1 Si at 2.75 Å and 1 Ca at 3.12 Å", "Si": "10 Zn (4 at 2.56, 2 at 2.60 and 4 at 2.75 Å) and 2 Ca at 3.37 Å [icosahedron]"}, "lowest_mixture_of_other_formulas": [{"formula": "Ca4Zn51", "space_group": "R-3", "share_of_atoms": 0.877, "formation_energy_eV_per_atom": -0.196, "structure_is_from": "the Materials Project"}, {"formula": "Ca2Zn5Si3", "space_group": "P4mm", "share_of_atoms": 0.066, "formation_energy_eV_per_atom": -0.361, "structure_is_by_analogy": true}, {"formula": "Si", "share_of_atoms": 0.057}], "energy_above_that_mixture_meV_per_atom": 102}, "notes_on_the_results": {"notes": ["No lower state came from starting with parallel spins."]}, "run_times": {"relaxation_and_ground_state": ["The learned potential PET-MAD, first guess at the structure, which DFT may not use (13 atoms): 11 s on 4 vCPUs (Intel Xeon).", "r²SCAN single point, 2 runs (13 atoms): 15 s (48 k-points, spin-polarised) and 19 s (192 k-points, light settings) on 4 vCPUs (AMD EPYC).", "r²SCAN single point, 3 runs (13 atoms): from 11 s (192 k-points, spin-polarised, light settings) to 13 s (450 k-points) on 16 vCPUs (AMD EPYC), summing to 36 s.", "r²SCAN relaxation, 2 runs (13 atoms): 15 s (240 k-points, 5 steps) and 19 s (450 k-points, 4 steps) on 16 vCPUs (AMD EPYC).", "r²SCAN single point with band energies (13 atoms, 240 k-points, bands at 338 k-points): 17 s on 16 vCPUs (AMD EPYC).", "Together these used 26 vCPU-minutes."]}}